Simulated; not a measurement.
{"formula": "Y3InO6", "space_group": "Cmc2_1", "property": "Seebeck coefficient against doping and temperature", "of": {"carriers": "electrons"}, "method": {"name": "Boltzmann equation at a constant relaxation time, on HSE06's bands with spin–orbit coupling, as our own script fitted them to its levels and r²SCAN's", "program": "The DFT code and BoltzTraP2 26.3.1", "known_error": "In our only tests with gaps over 1 eV in r²SCAN, on three oxides and TiCoSb, whose gaps reach 2.2 eV, it fell short of all 14 measured coefficients, typically by a third."}, "notes": ["BoltzTraP2 interpolated the bands from 145 k-points that symmetry leaves distinct, and misses further points near the edges by about 2 meV.", "Each mass is that of one parabolic band with as many electrons and the same conductivity or Seebeck coefficient.", "The values without an axis are for grains of all orientations side by side.", "While one sign of carrier conducts, the coefficient depends on how the relaxation time changes with energy, and not on its length. The second set of values has scattering in proportion to the density of states, which in doped crystals missed measurements by more, nearly always falling short, and sometimes had the wrong sign.", "The highest power factor is sought among the dopings of 10¹⁷ to 10²¹ per cm³ that give the coefficient the carriers' own sign, and leave the Fermi level within 0.5 eV of the gap.", "Doping only moves the Fermi level in the static crystal's bands, which is crude at 10²¹ per cm³. Phonon drag and polarons are left out, and whether the crystal can be so doped or so heated isn't calculated.", "The remaining notes are on the crystal's structure and ground state.", "The gap in r²SCAN is typically 20 to 30% too narrow, by our tests."], "caution": "Some of these results are doubtful; see the notes after them.", "values": {"net_doping_per_cm3": [1e+18, 1e+19, 1e+20, 1e+21], "seebeck_coefficient_microvolt_per_K": {"300 K": [-400, -210, -68, null], "600 K": [-491, -296, -123, null], "900 K": [-546, -349, -166, null]}, "seebeck_coefficient_with_scattering_by_density_of_states_microvolt_per_K": {"300 K": [-349, -165, -40, null], "600 K": [-439, -245, -81, null], "900 K": [-490, -294, -115, null]}, "seebeck_coefficient_by_axis_microvolt_per_K": {"a": {"300 K": [-400, -209, -67, null], "600 K": [-491, -295, -122, null], "900 K": [-544, -347, -164, null]}, "b": {"300 K": [-400, -210, -68, null], "600 K": [-492, -297, -124, null], "900 K": [-546, -350, -166, null]}, "c": {"300 K": [-400, -210, -68, null], "600 K": [-491, -296, -124, null], "900 K": [-546, -350, -167, null]}}, "conductivity_over_relaxation_time_1e18_per_ohm_m_s": {"300 K": [0.057, 0.56, 5.2, null], "600 K": [0.054, 0.54, 5.1, null], "900 K": [0.051, 0.51, 4.8, null]}, "conductivity_over_relaxation_time_by_axis_1e18_per_ohm_m_s": {"a": {"300 K": [0.049, 0.48, 4.5, null], "600 K": [0.046, 0.46, 4.3, null], "900 K": [0.043, 0.43, 4.1, null]}, "b": {"300 K": [0.052, 0.52, 4.8, null], "600 K": [0.05, 0.5, 4.7, null], "900 K": [0.047, 0.47, 4.5, null]}, "c": {"300 K": [0.07, 0.69, 6.4, null], "600 K": [0.066, 0.66, 6.2, null], "900 K": [0.062, 0.62, 5.9, null]}}, "fermi_level_above_the_conduction_band_bottom_eV": {"300 K": [-0.05, 0.01, 0.15, null], "600 K": [-0.17, -0.04, 0.13, null], "900 K": [-0.3, -0.12, 0.11, null]}, "conductivity_mass_in_electron_masses": {"300 K": [0.49, 0.5, 0.54, null], "600 K": [0.52, 0.52, 0.56, null], "900 K": [0.55, 0.56, 0.58, null]}, "seebeck_mass_in_electron_masses": {"300 K": [0.48, 0.48, 0.5, null], "600 K": [0.49, 0.49, 0.5, null], "900 K": [0.5, 0.5, 0.51, null]}, "highest_power_factor_over_relaxation_time_1e10_W_per_m_K2_s": {"300 K": 2.8, "600 K": 7.7, "900 K": 13}, "doping_at_that_power_factor_per_cm3": {"300 K": 3e+19, "600 K": 8e+19, "900 K": 1e+20}, "seebeck_coefficient_at_that_power_factor_microvolt_per_K": {"300 K": -130, "600 K": -136, "900 K": -142}, "gap_of_these_bands_eV": 4.03}, "structure": {"cell": {"a": 8.9, "b": 11.124, "c": 5.56}, "sites": [["Y", "4a", 0, 0.1009, 0], ["Y", "8b", 0.1969, 0.3927, 0.0539], ["In", "4a", 0, 0.3209, 0.5692], ["O", "4a", 0, 0.2806, 0.2146], ["O", "4a", 0, 0.4756, 0.7862], ["O", "8b", 0.1608, 0.0187, 0.2756], ["O", "8b", 0.1637, 0.2349, 0.7743]], "relaxed_in": "r²SCAN", "starting_structure": "a calculated one from the Alexandria database"}, "ground_state": {"method": "r²SCAN", "program": "dft", "energy_above_hull_meV_per_atom": 57, "magnetic_order": "none"}, "notes_on_the_results": {"notes": ["The bands are r²SCAN's, corrected by a fit to HSE06's own levels at 38 k-points. Near the edges the fit misses a point that is left out of it by about 3 meV, on average.", "The bands have a gap of 4.03 eV, against a gap of 3.05 eV in r²SCAN with spin–orbit coupling.", "Within 0.3 eV of their bottom, the conduction bands have minima at Γ (one valley).", "A null Seebeck coefficient at one doping is where the Fermi level would lie over 0.5 eV beyond the gap, which wasn't calculated.", "The remaining notes are on the crystal's structure and ground state.", "Another structure of this formula, one built by analogy in space group R-3, lies 49 meV per atom below the crystal."]}, "run_times": {"this_property": ["r²SCAN+SOC single point with band energies, 6 runs (20 atoms, 36 k-points): from 15 s (bands at 8 k-points) to 31 s (bands at 57 k-points) on 16 vCPUs (AMD EPYC), summing to 2.4 min.", "Gaussian-process model of a hybrid's correction to the bands, 3 runs: 1 to 2 s each on 4 vCPUs (AMD EPYC), summing to 5 s.", "HSE06+SOC single point with band energies, 4 runs (20 atoms, 3×3×3 k-mesh, light settings): from 71 s (bands at 6 k-points) to 1.9 min (bands at 9 k-points) on 32 vCPUs (AMD EPYC), summing to 6.1 min.", "BoltzTraP2, band interpolation and Boltzmann transport (20 atoms, 34 bands, 145 irreducible k-points): 9 s on 4 vCPUs (AMD EPYC).", "BoltzTraP2, band interpolation and search for valleys (20 atoms, 34 bands, 145 irreducible k-points): 3 s on 4 vCPUs (AMD EPYC).", "Together these used 3.9 vCPU-hours."]}}